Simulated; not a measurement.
{"formula": "Na2B4O7", "space_group": "P-1", "property": "a structure, formation energy and energy above competing phases from up to four learned potentials", "method": {"name": "a look by learned potentials, starting from the crystal as relaxed in r²SCAN", "program": "UPET 0.3.1; MACE 0.3.16; ASE 3.30", "run_in": "the learned potential PET-MAD", "as_run": ["Learned potentials relaxed the crystal again, with its symmetry kept, so the structure and all values here come from their relaxations and not from DFT's. They give no moments and no gap. This is PET-MAD's structure."], "in_general": "Up to four learned potentials, and not DFT, relax the crystal, its elements and its likeliest competing phases: PET-MAD 1.6 and PET-OMATPES, which learned r²SCAN, and PET-OMat and MACE-MPA-0, which learned PBE. The first that suits it gives the values. None has dispersion or tells magnetic orders apart. For nine in ten dense, nonmagnetic crystals, volume was within 1% of r²SCAN's, and energy above competing phases within 25 meV per atom. ASE relaxes each structure, and our own scripts compare their energies. A gas is taken as a solid, with a fixed correction to r²SCAN's gas in the potentials that learned that functional."}, "notes": ["potential | learned from | space group | volume (Å³ per atom) | formation energy (eV per atom) | height above the lowest mixture (meV per atom) | height above the formula's lowest other listed structure (meV per atom)", "Fixed settings of the potentials' relaxations of a crystal and its competing phases, unless a run says otherwise: BFGS moves the atoms and the cell together, in steps of up to 0.15 Å, until the forces are under 0.003 eV/Å or ten energies in a row lie within 0.04 meV per atom. It stops after 300 steps, or fewer in a cell of over 20 atoms, and has then settled only if its energy moved by under 2 meV per atom in the last fifth of those steps."], "structure": {"cell": {"a": 6.517, "b": 8.614, "c": 10.451, "alpha": 93.11, "beta": 94.79, "gamma": 90.56}, "sites": [["Na", "2i", 0.0294, 0.0397, 0.2694], ["Na", "2i", 0.0557, 0.5807, 0.6434], ["Na", "2i", 0.3261, 0.1598, 0.4818], ["Na", "2i", 0.3912, 0.372, 0.8867], ["B", "2i", 0.1108, 0.3213, 0.0777], ["B", "2i", 0.1539, 0.7408, 0.0912], ["B", "2i", 0.1708, 0.7785, 0.4753], ["B", "2i", 0.2488, 0.7403, 0.8679], ["B", "2i", 0.3435, 0.5555, 0.3681], ["B", "2i", 0.3815, 0.8145, 0.2995], ["B", "2i", 0.4304, 0.3228, 0.2304], ["B", "2i", 0.4483, 0.9481, 0.7804], ["O", "2i", 0.0244, 0.8204, 0.5475], ["O", "2i", 0.025, 0.7082, 0.8352], ["O", "2i", 0.0506, 0.3031, 0.9465], ["O", "2i", 0.1895, 0.8047, 0.2125], ["O", "2i", 0.1944, 0.6133, 0.4453], ["O", "2i", 0.2829, 0.9037, 0.8416], ["O", "2i", 0.3007, 0.7206, 0.0073], ["O", "2i", 0.3079, 0.3661, 0.1111], ["O", "2i", 0.3143, 0.8754, 0.4247], ["O", "2i", 0.351, 0.3995, 0.3469], ["O", "2i", 0.3583, 0.6364, 0.7854], ["O", "2i", 0.4004, 0.154, 0.25], ["O", "2i", 0.4524, 0.098, 0.7441], ["O", "2i", 0.4653, 0.6567, 0.3126]], "relaxed_in": "r²SCAN", "starting_structure": "a measured one from the Crystallography Open Database"}, "values": {"volume_in_a_learned_potential_at_its_own_relaxed_structure_in_Å³_per_atom": 11.18, "formation_energy_in_a_learned_potential_at_its_own_relaxed_structures_in_eV_per_atom": -2.538, "energy_above_competing_phases_in_a_learned_potential_at_its_own_relaxed_structures_in_meV_per_atom": 7}, "notes_on_the_results": {"notes": ["Learned potentials relaxed the crystal again, with its symmetry kept, so the structure and all values here come from their relaxations and not from DFT's. They give no moments and no gap. This is PET-MAD's structure.", "Relaxed Na₂B₄O₇: space group P-1, 52 atoms in the primitive cell, 11.18 Å³ per atom, 2.30 g/cm³", "{\"group\": \"P-1\", \"cell\": {\"a\": 6.505, \"b\": 8.605, \"c\": 10.441, \"alpha\": 93.08, \"beta\": 94.88, \"gamma\": 90.52}, \"sites\": [[\"Na\", \"2i\", 0.0316, 0.0389, 0.2702], [\"Na\", \"2i\", 0.0523, 0.5818, 0.643], [\"Na\", \"2i\", 0.3253, 0.1591, 0.4828], [\"Na\", \"2i\", 0.3911, 0.3745, 0.8862], [\"B\", \"2i\", 0.1119, 0.3218, 0.0774], [\"B\", \"2i\", 0.1536, 0.741, 0.0909], [\"B\", \"2i\", 0.1712, 0.7787, 0.4755], [\"B\", \"2i\", 0.2474, 0.7405, 0.8669], [\"B\", \"2i\", 0.3437, 0.5554, 0.3684], [\"B\", \"2i\", 0.382, 0.8142, 0.2996], [\"B\", \"2i\", 0.4313, 0.323, 0.2308], [\"B\", \"2i\", 0.4472, 0.9482, 0.7796], [\"O\", \"2i\", 0.0249, 0.8215, 0.5476], [\"O\", \"2i\", 0.0234, 0.7083, 0.8352], [\"O\", \"2i\", 0.0509, 0.3036, 0.9464], [\"O\", \"2i\", 0.1896, 0.8045, 0.2124], [\"O\", \"2i\", 0.1945, 0.6136, 0.4454], [\"O\", \"2i\", 0.2805, 0.9039, 0.8397], [\"O\", \"2i\", 0.3002, 0.7214, 0.0067], [\"O\", \"2i\", 0.3092, 0.3668, 0.1109], [\"O\", \"2i\", 0.3149, 0.8756, 0.4246], [\"O\", \"2i\", 0.3508, 0.3992, 0.3472], [\"O\", \"2i\", 0.357, 0.6364, 0.7846], [\"O\", \"2i\", 0.4005, 0.1539, 0.2501], [\"O\", \"2i\", 0.4515, 0.0985, 0.744], [\"O\", \"2i\", 0.466, 0.6562, 0.3132]]}", "Neighbours: Na1 has 6 O at 2.25 to 2.78 Å [1 more O at 3.34 Å]. Na2 has 6 O at 2.25 to 2.64 Å. Na3 and Na4 have 7 O at 2.28 to 2.94 Å [more O from 3.26 Å]. B1, B2, B3, B5 and B8 have 3 O at 1.31 to 1.45 Å. B4, B6 and B7 have 4 O at 1.43 to 1.49 Å. O1 has 1 B at 1.31 Å and 3 Na (1 at 2.25, 1 at 2.28 and 1 at 2.34 Å). O2, O5, O11 and O12 have 2 B at 1.35 to 1.49 Å (117 to 125° apart) and 2 Na at 2.25 to 2.62 Å. O3, O4, O6 and O7 have 2 B at 1.35 to 1.49 Å (118 to 130° apart) and 1 Na at 2.32 to 2.43 Å. O8 and O14 have 2 B at 1.35 to 1.49 Å (115 to 124° apart) and 2 Na (1 at 2.35 to 2.45 and 1 at 2.83 to 2.94 Å). O9 has 2 B at 1.40 and 1.48 Å (113° apart) and 3 Na (2 at 2.48 and 1 at 2.78 Å). O10 and O13 have 2 B at 1.35 to 1.49 Å (123 to 129° apart) and 2 Na at 2.58 to 2.86 Å. The shortest Na–B distance is 2.66 Å and Na–Na 2.94 Å.", "PET-MAD | r²SCAN | P-1 | 11.18 | −2.538 | 4 | 7", "PET-OMATPES | r²SCAN | P-1 | 11.14 | −2.515 | 7 | 11", "PET-OMat | PBE | P-1 | 11.81 | −2.365 | 0 | 1", "MACE-MPA-0 | PBE | P-1 | 11.92 | −2.330 | −2 | −2", "Each potential's energies are on its own scale. It relaxed the elements too, and the listed phases that were likeliest to compete: 5 compounds of other formulas and one other structure of this formula. In PET-MAD the energy above these competing phases is 7 meV per atom, which is the height above the lowest other listed structure.", "In each potential, the lowest mixture is 85% Na₃B₇O₁₂ (from the Materials Project, space group P-1) and 15% NaBO₂ (from the Materials Project, space group R-3c), by atoms. In each potential, the formula's lowest other listed structure is Na₂B₄O₇ (from the Materials Project, space group P-1).", "Relaxing the crystal took 21 steps in PET-MAD, 27 steps in PET-OMATPES (from PET-MAD's result), 53 steps in PET-OMat and 50 steps in MACE-MPA-0."]}, "run_times": {"this_calculation": ["The learned potentials MACE-MPA-0, PET-MAD, PET-OMat and PET-OMATPES, relaxation in each, 11 runs: from 16 s (1 atom) to 7.0 min (92 atoms) on 4 vCPUs, summing to 29 min.", "The learned potentials MACE-MPA-0, PET-MAD, PET-OMat and PET-OMATPES, relaxation in each (166 atoms): 5.0 min on 16 vCPUs (AMD EPYC).", "Together these used 3.3 vCPU-hours."]}}